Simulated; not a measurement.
{"series": "Exchange of hydroxide, oxide or water for C₂H₅NO₂, to give As(III) with n × glycinate, at a net charge of 0", "what_changes": "the number of ligands, n", "about": "These values are gathered from the members' own records, and the series may have further members that aren't given here. A pair of members is compared in the methods that have both. The methods disagree on it if two put it in opposite orders, each by more than any stated margin, and it's otherwise too close to tell if one is within that margin. Signs are counted likewise. A percentage is null where the mean size is within the margin. Agreement between methods doesn't show that they're right.", "quantities": [{"quantity": "log₁₀ K of exchange, with 12 outer waters", "methods_and_checks": ["Single points in def2-TZVPD and SMD water, with any CCSD(T) in a local approximation (DLPNO) and near its basis limit, on B3LYP-D4's structures and vibrations of the lowest forms that a learned potential proposed, at 25 °C. Any CCSD(T) has ωB97M-V's outer waters. All methods share their arrangements, which scatter by about 6 kJ/mol a solute, so small differences between members may be chance. We found too few measured constants of this sort to check it. As a rough guide, this is the check of our binding constants. Against 553 binding constants that were measured, or follow from measured constants, ωB97M-V's values with 12 outer waters were 2.5 powers of ten off on average (50% of their mean size), with a mean error of +1.8."], "members": [{"member": "n = 1", "note": "[As(OH)₃] + C₂H₅NO₂ ⇌ [As(C₂H₄NO₂)(OH)₂] + H₂O. Its record lists a doubt.", "ωB97M-V": -5.5, "PBE0-D3(BJ)": -5.9, "r²SCAN-D4": -5.9, "CCSD(T)": -5.4}, {"member": "n = 2", "note": "[As(C₂H₄NO₂)(OH)₂] + C₂H₅NO₂ ⇌ [As(C₂H₄NO₂)₂(OH)] + H₂O. Its record lists a doubt.", "ωB97M-V": -6.7, "PBE0-D3(BJ)": -6.6, "r²SCAN-D4": -7.7, "CCSD(T)": -6.3}], "agreement": {"margin": 0.5, "all methods": {"on_each_member's_sign": {"agree": 2, "disagree": 0}, "on_each_pair's_order": {"agree": 1, "disagree": 0}}, "PBE0-D3(BJ) against ωB97M-V": {"on_each_member's_sign": {"agree": 2, "disagree": 0}, "on_each_pair's_order": {"agree": 1, "disagree": 0}, "mean_difference": -0.15, "mean_absolute_difference_as_percent_of_the_mean_size": 4.1, "mean_absolute_difference_in_changes_between_members_as_percent_of_their_mean_size": 41.7}, "r²SCAN-D4 against ωB97M-V": {"on_each_member's_sign": {"agree": 2, "disagree": 0}, "on_each_pair's_order": {"agree": 1, "disagree": 0}, "mean_difference": -0.7, "mean_absolute_difference_as_percent_of_the_mean_size": 11.5, "mean_absolute_difference_in_changes_between_members_as_percent_of_their_mean_size": 50.0}, "CCSD(T) against ωB97M-V": {"on_each_member's_sign": {"agree": 2, "disagree": 0}, "on_each_pair's_order": {"agree": 1, "disagree": 0}, "mean_difference": 0.25, "mean_absolute_difference_as_percent_of_the_mean_size": 4.1, "mean_absolute_difference_in_changes_between_members_as_percent_of_their_mean_size": 25.0}}}, {"quantity": "log₁₀ K of exchange, with no outer waters", "methods_and_checks": ["Single points in def2-TZVPD and SMD water, with any CCSD(T) in a local approximation (DLPNO) and near its basis limit, on B3LYP-D4's structures and vibrations of the lowest forms that a learned potential proposed, at 25 °C. Each species' form was chosen by ωB97M-V, allowing for outer waters, and so needn't be its lowest without them, or in another method. We found too few measured constants of this sort to check it. As a rough guide, this is the check of our binding constants. Against 553 binding constants that were measured, or follow from measured constants, ωB97M-V's values with no outer waters were 9.3 powers of ten off on average (185% of their mean size), with a mean error of +9.3."], "members": [{"member": "n = 1", "note": "[As(OH)₃] + C₂H₅NO₂ ⇌ [As(C₂H₄NO₂)(OH)₂] + H₂O. Its record lists a doubt.", "ωB97M-V": -6.5, "PBE0-D3(BJ)": -5.9, "r²SCAN-D4": -6.4, "LC-ωPBE-D3(BJ)": -6.7, "CCSD(T)": -6.4}, {"member": "n = 2", "note": "[As(C₂H₄NO₂)(OH)₂] + C₂H₅NO₂ ⇌ [As(C₂H₄NO₂)₂(OH)] + H₂O. Its record lists a doubt.", "ωB97M-V": -4.2, "PBE0-D3(BJ)": -3.1, "r²SCAN-D4": -3.5, "LC-ωPBE-D3(BJ)": -4.1, "CCSD(T)": -3.8}], "agreement": {"margin": 0.5, "all methods": {"on_each_member's_sign": {"agree": 2, "disagree": 0}, "on_each_pair's_order": {"agree": 1, "disagree": 0}}, "PBE0-D3(BJ) against ωB97M-V": {"on_each_member's_sign": {"agree": 2, "disagree": 0}, "on_each_pair's_order": {"agree": 1, "disagree": 0}, "mean_difference": 0.85, "mean_absolute_difference_as_percent_of_the_mean_size": 15.9, "mean_absolute_difference_in_changes_between_members_as_percent_of_their_mean_size": 21.7}, "r²SCAN-D4 against ωB97M-V": {"on_each_member's_sign": {"agree": 2, "disagree": 0}, "on_each_pair's_order": {"agree": 1, "disagree": 0}, "mean_difference": 0.4, "mean_absolute_difference_as_percent_of_the_mean_size": 7.5, "mean_absolute_difference_in_changes_between_members_as_percent_of_their_mean_size": 26.1}, "LC-ωPBE-D3(BJ) against ωB97M-V": {"on_each_member's_sign": {"agree": 2, "disagree": 0}, "on_each_pair's_order": {"agree": 1, "disagree": 0}, "mean_difference": -0.05, "mean_absolute_difference_as_percent_of_the_mean_size": 2.8, "mean_absolute_difference_in_changes_between_members_as_percent_of_their_mean_size": 13.0}, "CCSD(T) against ωB97M-V": {"on_each_member's_sign": {"agree": 2, "disagree": 0}, "on_each_pair's_order": {"agree": 1, "disagree": 0}, "mean_difference": 0.25, "mean_absolute_difference_as_percent_of_the_mean_size": 4.7, "mean_absolute_difference_in_changes_between_members_as_percent_of_their_mean_size": 13.0}}}, {"quantity": "the product's shortest bond from the centre to that ligand, in Å", "methods_and_checks": ["B3LYP-D4 in C-PCM water, with no outer waters. Each species' form was chosen by ωB97M-V, allowing for outer waters, and so needn't be its lowest without them, or in another method."], "members": [{"member": "n = 1", "note": "In [As(C₂H₄NO₂)(OH)₂].", "B3LYP-D4": 2.067}, {"member": "n = 2", "note": "In [As(C₂H₄NO₂)₂(OH)].", "B3LYP-D4": 1.91}]}]}